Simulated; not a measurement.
{"material": "amorphous SiO₂/largely crystalline HfO₂ with an oxide layer of P, at 10.9×10¹⁴ cations/cm²", "family": "thinner and thicker dipole layers between amorphous silica and largely crystalline hafnia", "design": {"dopant": "P", "codopant": null, "share": 50, "cations": 12}, "added_cations_1e14_per_cm2": {"P": 10.88}, "method": "Learned potentials made this structure. NEP89 quenched the two films, and PET-MAD relaxed them, and then, with every mass set to 25 u, melted the middle of the stack at 5000 K, held it at 3200 K for 4.5 ps, cooled it to 1400 K in 9 ps and then to 100 K, and relaxed it. r²SCAN at 500 eV (PAW, Γ point, dipole correction) then relaxed it for up to 12 steps, towards 0.12 eV/Å. Atoms tagged 0 stayed where the potentials put them, and those tagged 2 moved as one body. The undoped stacks' and crystalline oxides' values were calculated beforehand in the DFT code, with the same PAW files. A threshold shift is the vacuum step of a blank, which is the same stack with a layer of HfO₂, less this stack's. In trials with P alone, at eight cations a cell, no chain of bonds joined the silica to the hafnia in 3 of 16 cells. The shift of such a cell is that of two separate faces with the oxide between them, and not of a bonded gate stack. The blank's layer has as many cations as this one. What HSE06 adds to the blank is taken from a blank with eight. No cell was tested for whether bonds still join the silica to the hafnia.", "check_against_measurements": "At this dose the method failed its check. With La, Al and Y, mean shifts from the blank were 0.37 V off, where predicting no shift gives 0.29, though the three came out in the measured order. From the stack with no layer, which wasn't the check's zero, they were 0.20 V off. The measured values were interpolated or scaled from other doses, and the other elements and quantities are unchecked at this one. No measured shift was compared for P.", "limits": "There is no silicon channel, gate metal or fixed charge, and the layer was put at the interface by hand. The potentials have no explicit long-range electrostatics. PET-MAD's energies favour large dipoles more than r²SCAN's do, so it probably exaggerates differences between layers. The slab's free faces can set its gap. The melt's height is fixed by an assumed volume for each oxide, which the added thickness mostly repeats.", "note": "This is one small glass. Its step scatters from glass to glass by 0.6 to 1.2 V, depending on the layer, so only the mean of many is a prediction. A state's shares are as the DFT code divides it among the atoms, and another division would give other shares.", "zero_of_the_shifts": "The blank only adds HfO₂ to HfO₂, which should shift nothing, yet its vacuum step lies 0.41 ± 0.05 V from that of the stack with no layer, for an unknown cause. So the zero of these shifts is unsure by about that much, and those from the blank were mostly more negative than the measured ones.", "threshold_shift_of_all_cells_V": {"mean": -1.039, "standard_error": 0.156, "cells": 119, "mean_from_the_stack_with_no_layer": -0.634}, "r2SCAN": {"vacuum_step_hafnia_less_silica_eV": 0.697, "slab_gap_eV": 3.227, "highest_filled_state_shares": {"O": 0.96, "Si": 0.0, "Hf": 0.04, "P": 0.0}, "lowest_empty_state_shares": {"O": 0.63, "Si": 0.34, "Hf": 0.0, "P": 0.03}, "threshold_shift_V": -2.149, "largest_force_left_eV_per_angstrom": 0.113, "dopants": {"P": {"effective_coordination_number": 3.84, "oxygen_bond_angstrom": 1.536, "share_of_its_oxygens_on_Si": 0.17, "share_of_its_oxygens_on_Hf": 0.6}}, "Si_O_Si_bridges": 44, "oxygens_on_one_Si": 8, "O_O_bonds": 0}, "structure_from_the_learned_potentials": {"cell_angstrom": [10.5, 10.5, 32.0], "elements": "O Si O Si O O Si Si O Si O Si O O O O Si O O O O Si Si O O O Si O O O O O Si O O O O Si O O O O Si O O Si Si Si O O O Si O O Si O O O O O O Si Si O O O O O Si Si Si Si O O O O O Hf O Hf O Hf O O O O Hf O O O Hf O O O Hf Hf O O O O O Hf O O O Hf O O O O O Hf Hf Hf Hf Hf Hf O O Hf O O O O Hf Hf O Hf O O Hf O Hf O O O O Hf Hf Hf O O O O P O O O P O O O O P O O O O O O P O P P O O O O O O P O O P P O O O O P P O P O O O", "tags": "110001111000001110101000011001101010100010010100000011001001111111111100121211121111221212211211111221221222122112122122212212122222111122121211111111111111111111111111111111111111111111", "positions_angstrom": [[2.755, 9.216, 16.759], [7.694, 3.723, 10.604], [5.775, 4.204, 5.389], [0.482, 7.724, 6.032], [7.397, 4.171, 7.399], [3.128, 3.719, 9.742], [6.971, 10.385, 11.339], [5.978, 8.439, 13.7], [7.227, 3.387, 12.12], [7.151, 4.893, 5.952], [1.87, 5.605, 8.268], [2.647, 4.184, 8.278], [4.549, 8.046, 6.29], [10.038, 4.964, 7.264], [7.125, 2.647, 9.521], [7.143, 5.146, 10.083], [6.432, 6.512, 9.64], [0.224, 9.252, 5.488], [7.622, 7.632, 9.521], [6.677, 8.81, 7.403], [5.775, 1.097, 11.491], [1.114, 0.074, 5.94], [10.056, 5.0, 5.632], [2.691, 8.866, 8.193], [0.391, 0.531, 7.309], [1.33, 4.044, 11.434], [2.935, 4.006, 11.302], [0.072, 7.45, 7.608], [1.223, 1.496, 5.159], [10.417, 5.881, 9.847], [0.752, 0.298, 11.942], [8.544, 4.627, 5.128], [1.941, 9.356, 9.52], [0.797, 4.043, 5.152], [3.866, 2.776, 11.996], [3.434, 2.932, 5.444], [6.743, 10.046, 9.777], [5.918, 7.465, 6.921], [4.088, 4.281, 7.542], [10.306, 6.548, 5.15], [4.734, 7.561, 13.214], [8.363, 1.619, 7.494], [0.286, 5.98, 8.288], [9.312, 3.747, 10.702], [2.669, 10.062, 5.994], [6.995, 4.249, 13.505], [9.507, 0.617, 8.116], [7.537, 9.067, 8.749], [5.611, 6.534, 8.214], [2.092, 7.518, 5.98], [8.942, 9.605, 8.221], [4.738, 3.371, 6.346], [8.613, 10.444, 11.504], [9.85, 1.154, 9.62], [7.131, 2.637, 7.883], [1.788, 3.089, 7.406], [2.444, 6.19, 14.682], [5.706, 2.26, 7.116], [6.842, 6.506, 5.984], [5.874, 5.314, 13.044], [2.515, 8.846, 11.01], [10.107, 0.042, 10.776], [4.851, 6.246, 12.245], [5.404, 6.852, 10.839], [3.531, 5.38, 11.883], [3.361, 6.929, 17.764], [6.481, 9.369, 12.492], [2.366, 0.436, 9.898], [2.28, 10.421, 11.467], [10.447, 4.827, 11.086], [1.808, 2.898, 5.768], [3.081, 8.616, 6.628], [3.111, 3.895, 18.469], [1.983, 9.023, 26.868], [1.025, 0.832, 20.631], [5.483, 9.021, 26.864], [5.642, 4.676, 20.605], [0.331, 7.078, 22.646], [5.069, 7.969, 22.824], [3.734, 2.624, 26.43], [3.913, 0.729, 16.064], [3.925, 9.669, 22.754], [7.556, 8.68, 21.108], [6.61, 3.362, 14.746], [3.736, 4.093, 25.039], [7.236, 4.092, 25.048], [5.568, 2.005, 15.746], [1.992, 6.58, 26.812], [2.098, 0.056, 23.224], [0.233, 4.096, 25.051], [7.233, 2.619, 26.434], [3.692, 10.048, 20.821], [5.629, 0.159, 23.199], [8.983, 6.579, 26.819], [3.572, 6.44, 22.595], [7.469, 8.141, 19.216], [9.573, 7.972, 18.761], [3.266, 6.0, 20.744], [1.873, 5.706, 23.244], [1.987, 3.772, 26.86], [7.237, 1.367, 24.848], [4.554, 5.988, 19.298], [3.742, 6.621, 24.854], [0.226, 1.37, 24.853], [6.786, 3.364, 22.436], [5.486, 5.21, 25.336], [0.231, 9.342, 25.054], [7.236, 6.62, 24.857], [7.256, 5.85, 22.117], [3.732, 9.341, 25.047], [8.981, 3.771, 26.868], [1.761, 2.472, 19.535], [4.849, 1.031, 19.771], [3.735, 7.872, 26.441], [1.683, 9.414, 20.612], [0.233, 7.875, 26.448], [8.983, 5.212, 25.344], [0.214, 9.196, 21.87], [5.485, 1.328, 26.8], [7.234, 7.872, 26.444], [3.732, 1.366, 24.848], [8.848, 0.197, 23.204], [7.236, 9.339, 25.05], [5.485, 6.577, 26.814], [0.24, 0.788, 22.644], [0.232, 2.624, 26.438], [5.124, 2.328, 18.045], [5.484, 10.455, 25.331], [0.236, 6.622, 24.862], [8.981, 9.023, 26.872], [1.982, 10.459, 25.337], [5.481, 3.769, 26.861], [7.229, 7.748, 22.761], [5.64, 7.506, 19.558], [0.494, 3.698, 20.607], [1.022, 2.749, 22.783], [1.982, 1.332, 26.805], [8.982, 10.459, 25.338], [7.293, 1.408, 22.578], [1.986, 5.212, 25.338], [2.424, 8.132, 22.226], [8.98, 1.328, 26.811], [0.088, 5.598, 18.524], [5.152, 5.101, 23.068], [3.449, 0.055, 17.325], [5.314, 4.822, 17.828], [1.68, 8.431, 18.844], [10.358, 6.256, 14.81], [9.742, 6.594, 19.406], [7.149, 1.091, 16.51], [10.097, 5.744, 12.389], [9.142, 4.413, 16.767], [6.871, 7.625, 17.032], [2.286, 7.938, 17.549], [0.317, 9.306, 9.88], [5.777, 9.176, 15.19], [1.169, 7.383, 16.577], [5.097, 1.492, 13.825], [9.296, 2.391, 22.014], [8.22, 9.452, 15.955], [6.238, 4.709, 21.989], [9.899, 4.844, 22.62], [10.433, 4.405, 17.433], [7.075, 8.417, 15.803], [8.298, 6.16, 19.598], [7.564, 9.998, 18.356], [1.168, 4.889, 16.465], [9.587, 0.658, 17.274], [0.095, 6.699, 20.68], [6.478, 1.078, 20.828], [8.227, 0.171, 17.137], [8.307, 5.144, 13.915], [0.016, 3.805, 13.991], [10.425, 3.538, 22.036], [1.28, 6.139, 15.544], [3.493, 0.376, 12.426], [4.609, 10.122, 18.225], [3.52, 2.24, 20.445], [4.156, 3.437, 16.132], [4.594, 1.478, 12.436], [4.36, 3.653, 17.63], [9.084, 7.611, 23.267], [9.849, 5.087, 13.819], [0.518, 3.158, 18.038], [7.285, 7.647, 14.427], [2.469, 0.843, 18.202]]}, "structure_after_r2SCAN": {"cell_angstrom": [10.5, 10.5, 32.0], "elements": "O Si O Si O O Si Si O Si O Si O O O O Si O O O O Si Si O O O Si O O O O O Si O O O O Si O O O O Si O O Si Si Si O O O Si O O Si O O O O O O Si Si O O O O O Si Si Si Si O O O O O Hf O Hf O Hf O O O O Hf O O O Hf O O O Hf Hf O O O O O Hf O O O Hf O O O O O Hf Hf Hf Hf Hf Hf O O Hf O O O O Hf Hf O Hf O O Hf O Hf O O O O Hf Hf Hf O O O O P O O O P O O O O P O O O O O O P O P P O O O O O O P O O P P O O O O P P O P O O O", "tags": "110001111000001110101000011001101010100010010100000011001001111111111100121211121111221212211211111221221222122112122122212212122222111122121211111111111111111111111111111111111111111111", "positions_angstrom": [[2.327, 9.697, 16.574], [7.623, 3.762, 10.633], [5.775, 4.204, 5.389], [0.482, 7.724, 6.032], [7.397, 4.171, 7.399], [3.075, 3.741, 9.751], [6.951, 10.443, 11.317], [5.8, 8.598, 13.675], [7.104, 3.479, 12.14], [7.151, 4.893, 5.952], [1.87, 5.605, 8.268], [2.647, 4.184, 8.278], [4.549, 8.046, 6.29], [10.038, 4.964, 7.264], [7.112, 2.677, 9.52], [7.082, 5.18, 10.094], [6.393, 6.549, 9.655], [0.224, 9.252, 5.488], [7.604, 7.646, 9.533], [6.677, 8.81, 7.403], [5.762, 1.17, 11.465], [1.114, 0.074, 5.94], [10.056, 5.0, 5.632], [2.691, 8.866, 8.193], [0.391, 0.531, 7.309], [1.264, 4.04, 11.46], [2.872, 4.079, 11.304], [0.072, 7.45, 7.608], [1.223, 1.496, 5.159], [10.391, 5.85, 9.824], [0.767, 0.378, 11.911], [8.544, 4.627, 5.128], [1.96, 9.394, 9.526], [0.797, 4.043, 5.152], [3.877, 2.902, 11.975], [3.434, 2.932, 5.444], [6.752, 10.085, 9.749], [5.918, 7.465, 6.921], [4.088, 4.281, 7.542], [10.306, 6.548, 5.15], [4.582, 7.714, 13.125], [8.363, 1.619, 7.494], [0.286, 5.98, 8.288], [9.24, 3.762, 10.748], [2.669, 10.062, 5.994], [6.834, 4.43, 13.473], [9.507, 0.617, 8.116], [7.537, 9.067, 8.749], [5.611, 6.534, 8.214], [2.092, 7.518, 5.98], [8.942, 9.605, 8.221], [4.738, 3.371, 6.346], [8.603, 10.48, 11.478], [9.86, 1.174, 9.604], [7.131, 2.637, 7.883], [1.788, 3.089, 7.406], [2.142, 6.697, 14.643], [5.706, 2.26, 7.116], [6.842, 6.506, 5.984], [5.681, 5.424, 12.954], [2.54, 8.92, 11.021], [10.109, 0.073, 10.777], [4.696, 6.394, 12.18], [5.315, 6.946, 10.779], [3.379, 5.52, 11.8], [2.796, 7.436, 17.716], [6.43, 9.419, 12.436], [2.384, 0.478, 9.862], [2.299, 10.503, 11.452], [10.39, 4.837, 11.102], [1.808, 2.898, 5.768], [3.081, 8.616, 6.628], [2.673, 4.352, 18.329], [1.318, 9.577, 26.849], [0.456, 1.229, 20.494], [4.819, 9.575, 26.845], [4.982, 5.11, 20.588], [-0.302, 7.481, 22.622], [4.422, 8.492, 22.807], [3.069, 3.178, 26.411], [3.601, 1.134, 15.902], [3.244, 10.195, 22.73], [6.92, 9.127, 21.092], [6.438, 3.648, 14.77], [3.072, 4.647, 25.02], [6.571, 4.646, 25.03], [5.262, 2.394, 15.784], [1.327, 7.134, 26.794], [1.446, 0.595, 23.199], [-0.432, 4.65, 25.033], [6.568, 3.173, 26.416], [3.019, 10.493, 20.772], [4.958, 0.695, 23.172], [8.318, 7.133, 26.801], [2.95, 6.968, 22.577], [6.944, 8.462, 19.258], [9.043, 8.408, 18.529], [2.667, 6.569, 20.707], [1.256, 6.214, 23.236], [1.322, 4.326, 26.841], [6.573, 1.921, 24.83], [3.921, 6.382, 19.241], [3.077, 7.176, 24.835], [-0.439, 1.924, 24.835], [6.145, 3.86, 22.434], [4.821, 5.765, 25.318], [-0.434, 9.896, 25.036], [6.572, 7.174, 24.839], [6.576, 6.344, 22.079], [3.067, 9.895, 25.029], [8.317, 4.325, 26.849], [1.18, 2.822, 19.373], [4.24, 1.429, 19.733], [3.07, 8.427, 26.422], [0.988, 9.758, 20.59], [-0.432, 8.429, 26.429], [8.319, 5.766, 25.325], [-0.461, 9.752, 21.884], [4.82, 1.882, 26.781], [6.569, 8.426, 26.425], [3.068, 1.921, 24.83], [8.192, 0.756, 23.171], [6.571, 9.893, 25.031], [4.82, 7.131, 26.795], [-0.398, 1.286, 22.568], [-0.433, 3.178, 26.419], [4.679, 2.743, 17.99], [4.82, 11.009, 25.312], [-0.429, 7.176, 24.844], [8.317, 9.577, 26.853], [1.317, 11.013, 25.318], [4.816, 4.324, 26.842], [6.566, 8.231, 22.77], [5.107, 7.832, 19.481], [-0.012, 4.098, 20.439], [0.437, 3.257, 22.687], [1.317, 1.886, 26.786], [8.317, 11.013, 25.319], [6.611, 1.9, 22.576], [1.322, 5.766, 25.319], [1.767, 8.642, 22.256], [8.315, 1.883, 26.792], [-0.262, 6.098, 18.52], [4.489, 5.592, 23.042], [3.018, 0.527, 17.158], [4.901, 5.259, 17.816], [1.138, 9.08, 18.646], [10.076, 6.639, 14.626], [9.375, 7.153, 19.322], [6.779, 1.428, 16.57], [10.027, 5.854, 12.31], [8.768, 5.157, 16.646], [6.386, 7.968, 17.059], [1.782, 8.491, 17.429], [0.333, 9.34, 9.874], [5.468, 9.439, 15.067], [0.7, 7.921, 16.405], [5.12, 1.669, 13.808], [8.718, 2.935, 21.881], [7.825, 9.775, 16.03], [5.576, 5.189, 21.972], [9.425, 5.404, 22.33], [10.033, 4.99, 17.348], [6.709, 8.722, 15.841], [8.006, 6.632, 19.739], [7.054, 10.324, 18.403], [0.823, 5.436, 16.429], [9.162, 0.952, 17.421], [-0.191, 7.513, 20.512], [5.839, 1.548, 20.801], [7.802, 0.476, 17.238], [8.108, 5.428, 13.718], [-0.231, 4.085, 14.107], [9.888, 4.017, 21.863], [0.948, 6.642, 15.462], [3.49, 0.518, 12.402], [4.089, 10.559, 18.139], [2.911, 2.685, 20.299], [3.865, 3.876, 16.039], [4.609, 1.607, 12.432], [3.962, 4.094, 17.558], [8.434, 7.989, 23.182], [9.65, 5.356, 13.775], [-0.003, 3.662, 17.867], [7.041, 7.867, 14.533], [2.01, 1.388, 17.91]]}, "run_times": ["melt and quench of 2 cells with the learned potential PET-MAD, 64 runs (186 atoms): 3,452 to 8,199 s each on 4 vCPUs (AMD EPYC, Intel Xeon).", "r²SCAN relaxation, 126 runs (186 atoms): 158 to 898 s each on 16 vCPUs (AMD EPYC, Intel Xeon).", "HSE06 single point, 4 runs (186 atoms): 742 to 1,096 s each on 16 vCPUs (AMD EPYC)."]}